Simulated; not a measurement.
{"formula": "BaYCuTe2Se", "space_group": "Cmcm", "property": "self-trapping of a carrier as a small polaron", "of": {"carrier": "electron"}, "method": {"name": "r²SCAN+rVV10 supercell at one k-point, searched from several distortions in PBEsol, with the carrier's self-interaction avoided by taking its energy from an orbital of the distorted, neutral cell and its forces from a run with a twentieth of it", "program": "VASP 6.6.1, with our DFT code for the permittivities", "known_error": "In 34 cases in oxides and halides, of which only three were free holes, it agreed with measurement on whether a carrier traps itself."}, "notes": ["A starting distortion around a single atom was calculated for Y, and for no other element.", "Only a few of the crystal's bonds and sites were distorted, so a trap elsewhere isn't ruled out.", "The values leave out spin–orbit coupling.", "The remaining notes are on the crystal's structure and ground state.", "r²SCAN+rVV10 puts Cu's and Ag's filled d levels too high, so such a compound's gap is typically 0.6 to 1.1 eV too narrow, and can close.", "With spin–orbit coupling a gap in r²SCAN+rVV10 is usually too narrow, so it needn't be nearer the real one than the gap without."], "values": {"trapping_energy_eV": 0.0}, "structure": {"cell": {"a": 4.327, "b": 14.663, "c": 10.849}, "sites": [["Ba", "4c", 0, 0.2693, 0.25], ["Y", "4a", 0, 0, 0], ["Cu", "4c", 0, 0.5293, 0.25], ["Te", "8f", 0, 0.3595, 0.5609], ["Se", "4c", 0, 0.9383, 0.25]], "relaxed_in": "r²SCAN+rVV10", "starting_structure": "a calculated one from the Open Quantum Materials Database"}, "ground_state": {"method": "r²SCAN+rVV10", "program": "our DFT code", "energy_above_hull_meV_per_atom": 0, "magnetic_order": "none"}, "notes_on_the_results": {"notes": ["The supercell has 48 atoms, and its images lie 9.8 Å apart. In that cell, at one mean-value k-point, away from Γ, VASP relaxed one starting distortion with PBEsol, in which it never bound the electron, and then that one with r²SCAN+rVV10. In r²SCAN+rVV10, at that k-point, the undistorted cell's lowest empty orbital is 55% on Y, 18% on Ba, 11% on Te and 11% on Cu, counting only what lies within spheres about the atoms, which would miss much of it if it is s-like.", "No self-trapped electron was found. From the likeliest starting structure it spread too far to count as localised in both functionals, even when the forces that it exerts on the atoms were artificially increased. So the trapping energy is given as 0. A large polaron, wider than the cell, isn't ruled out."]}, "run_times": {"this_property": ["Our DFT code, r²SCAN single point, 2 runs (12 atoms): 13 s (48 k-points) and 18 s (120 k-points) on 4 vCPUs (AMD EPYC).", "Our DFT code, r²SCAN single point with band energies (12 atoms, 80 k-points, bands at 71 k-points): 13 s on 16 vCPUs (AMD EPYC).", "Our DFT code, r²SCAN single point with band energies (12 atoms, 80 k-points, bands at 15 k-points): 19 s on 4 vCPUs (AMD EPYC).", "Our DFT code, r²SCAN DFPT Γ-point phonons, permittivity and Born charges with their ground state (12 atoms, 80 k-points, 240-point k-mesh for the density and further k-points of its own for the field's response): 2.9 min on 16 vCPUs (Intel Xeon)."]}}